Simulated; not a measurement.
{"formula": "Ca4PrO(BO3)3", "space_group": "Cm", "property": "infrared spectrum", "method": {"name": "r²SCAN, from the harmonic vibrations at Γ and the Born charges", "program": "our DFT code", "known_error": "In our tests of r²SCAN on 200 measured infrared and Raman lines of 41 crystals, half of the frequencies were within 1.6% and nine in ten within 7%, soft ones worst, but no intensity was compared with a measurement; none of those tests used our PAW files with 4f in the core."}, "notes": ["By symmetry, the optical modes are 27A′ + 24A″, seen in both Raman and infrared spectra.", "Only a few kinds of bond are examined in naming a mode's motion, so it may also stretch others.", "The lines are at their harmonic, transverse frequencies, and a negative one is imaginary. Stability away from Γ wasn't calculated. Intensities are areas, averaged over directions and for a mole of the formula as it's written. A relative one has the largest as 100. Brackets give the direction of the field that is absorbed. Only the main shares of the kinetic energy are given.", "The remaining notes are on the crystal's structure and ground state.", "Pr is calculated as trivalent, with its 4f electrons held in the core, so their moment and levels are left out. Its PAW file is pslibrary's, regenerated with an added f projector that was set by agreement with VASP.", "Pr's filled 4f level can really lie above the anions' bands, and narrow the gap greatly.", "The gap in r²SCAN is usually too narrow, unless a real 4f level lies inside it."], "caution": "Some of these results are doubtful; see the notes after them.", "values": {"infrared_active_lines": 51, "strongest_line_cm-1": 1250, "its_intensity_km_per_mol": 3070, "total_intensity_km_per_mol": 13521, "highest_polar_longitudinal_frequency_cm-1": 1357, "lines": [{"frequency_cm-1": -22, "symmetry": "A″ (∥ b)", "relative_intensity": 0, "raman_active": true, "kinetic_energy": "O 52%, Ca 24%, Pr 24%"}, {"frequency_cm-1": 100, "symmetry": "A′ (⊥ b)", "relative_intensity": 1, "raman_active": true, "kinetic_energy": "Pr 57%, O 23%, Ca 17%"}, {"frequency_cm-1": 102, "symmetry": "A″ (∥ b)", "relative_intensity": 4, "raman_active": true, "kinetic_energy": "Ca 52%, O 45%"}, {"frequency_cm-1": 110, "symmetry": "A′ (⊥ b)", "relative_intensity": 1, "raman_active": true, "kinetic_energy": "Ca 55%, O 37%"}, {"frequency_cm-1": 118, "symmetry": "A″ (∥ b)", "relative_intensity": 6, "raman_active": true, "kinetic_energy": "Ca 49%, O 46%"}, {"frequency_cm-1": 130, "symmetry": "A′ (⊥ b)", "relative_intensity": 0, "raman_active": true, "kinetic_energy": "O 41%, Pr 30%, Ca 23%"}, {"frequency_cm-1": 138, "symmetry": "A″ (∥ b)", "relative_intensity": 0, "raman_active": true, "kinetic_energy": "Ca 63%, O 30%"}, {"frequency_cm-1": 150, "symmetry": "A′ (⊥ b)", "relative_intensity": 0, "raman_active": true, "kinetic_energy": "Ca 64%, Pr 21%"}, {"frequency_cm-1": 165, "symmetry": "A″ (∥ b)", "relative_intensity": 0, "raman_active": true, "kinetic_energy": "O 46%, Ca 27%, Pr 23%"}, {"frequency_cm-1": 174, "symmetry": "A′ (⊥ b)", "relative_intensity": 6, "raman_active": true, "kinetic_energy": "O 67%, Ca 29%"}, {"frequency_cm-1": 196, "symmetry": "A″ (∥ b)", "relative_intensity": 3, "raman_active": true, "kinetic_energy": "Ca 58%, O 36%"}, {"frequency_cm-1": 205, "symmetry": "A″ (∥ b)", "relative_intensity": 4, "raman_active": true, "kinetic_energy": "O 62%, Ca 26%"}, {"frequency_cm-1": 224, "symmetry": "A″ (∥ b)", "relative_intensity": 9, "raman_active": true, "kinetic_energy": "O 61%, Ca 27%", "motion": "shifts BO₃ groups"}, {"frequency_cm-1": 231, "symmetry": "A′ (⊥ b)", "relative_intensity": 0, "raman_active": true, "kinetic_energy": "O 77%"}, {"frequency_cm-1": 238, "symmetry": "A′ (⊥ b)", "relative_intensity": 10, "raman_active": true, "kinetic_energy": "O 54%, Ca 36%"}, {"frequency_cm-1": 244, "symmetry": "A″ (∥ b)", "relative_intensity": 0, "raman_active": true, "kinetic_energy": "O 53%, Ca 40%"}, {"frequency_cm-1": 247, "symmetry": "A′ (⊥ b)", "relative_intensity": 17, "raman_active": true, "kinetic_energy": "O 68%, Ca 18%", "motion": "shifts BO₃ groups"}, {"frequency_cm-1": 250, "symmetry": "A′ (⊥ b)", "relative_intensity": 5, "raman_active": true, "kinetic_energy": "O 59%, Ca 38%"}, {"frequency_cm-1": 266, "symmetry": "A″ (∥ b)", "relative_intensity": 0, "raman_active": true, "kinetic_energy": "O 79%, Ca 20%", "motion": "turns BO₃ groups"}, {"frequency_cm-1": 268, "symmetry": "A′ (⊥ b)", "relative_intensity": 13, "raman_active": true, "kinetic_energy": "Ca 49%, O 45%"}, {"frequency_cm-1": 276, "symmetry": "A″ (∥ b)", "relative_intensity": 5, "raman_active": true, "kinetic_energy": "O 72%, Ca 27%", "motion": "turns BO₃ groups"}, {"frequency_cm-1": 289, "symmetry": "A′ (⊥ b)", "relative_intensity": 2, "raman_active": true, "kinetic_energy": "Ca 69%, O 24%"}, {"frequency_cm-1": 293, "symmetry": "A′ (⊥ b)", "relative_intensity": 11, "raman_active": true, "kinetic_energy": "O 66%, Ca 18%", "motion": "shifts BO₃ groups"}, {"frequency_cm-1": 293, "symmetry": "A″ (∥ b)", "relative_intensity": 3, "raman_active": true, "kinetic_energy": "O 49%, Ca 39%"}, {"frequency_cm-1": 294, "symmetry": "A′ (⊥ b)", "relative_intensity": 2, "raman_active": true, "kinetic_energy": "O 63%, Ca 30%"}, {"frequency_cm-1": 294, "symmetry": "A″ (∥ b)", "relative_intensity": 0, "raman_active": true, "kinetic_energy": "O 67%, Ca 26%"}, {"frequency_cm-1": 309, "symmetry": "A″ (∥ b)", "relative_intensity": 5, "raman_active": true, "kinetic_energy": "O 71%, Ca 24%"}, {"frequency_cm-1": 314, "symmetry": "A′ (⊥ b)", "relative_intensity": 25, "raman_active": true, "kinetic_energy": "O 58%, Ca 33%"}, {"frequency_cm-1": 326, "symmetry": "A″ (∥ b)", "relative_intensity": 12, "raman_active": true, "kinetic_energy": "Ca 54%, O 40%"}, {"frequency_cm-1": 328, "symmetry": "A′ (⊥ b)", "relative_intensity": 3, "raman_active": true, "kinetic_energy": "O 60%, Ca 36%"}, {"frequency_cm-1": 391, "symmetry": "A″ (∥ b)", "relative_intensity": 5, "raman_active": true, "kinetic_energy": "O 90%"}, {"frequency_cm-1": 402, "symmetry": "A′ (⊥ b)", "relative_intensity": 15, "raman_active": true, "kinetic_energy": "O 96%", "motion": "stretches Pr–O"}, {"frequency_cm-1": 463, "symmetry": "A′ (⊥ b)", "relative_intensity": 10, "raman_active": true, "kinetic_energy": "O 94%", "motion": "stretches Pr–O"}, {"frequency_cm-1": 588, "symmetry": "A″ (∥ b)", "relative_intensity": 0, "raman_active": true, "kinetic_energy": "O 90%", "motion": "bends BO₃ groups"}, {"frequency_cm-1": 594, "symmetry": "A″ (∥ b)", "relative_intensity": 0, "raman_active": true, "kinetic_energy": "O 90%", "motion": "bends BO₃ groups"}, {"frequency_cm-1": 595, "symmetry": "A′ (⊥ b)", "relative_intensity": 0, "raman_active": true, "kinetic_energy": "O 89%", "motion": "bends BO₃ groups"}, {"frequency_cm-1": 607, "symmetry": "A′ (⊥ b)", "relative_intensity": 1, "raman_active": true, "kinetic_energy": "O 92%", "motion": "bends BO₃ groups"}, {"frequency_cm-1": 612, "symmetry": "A″ (∥ b)", "relative_intensity": 0, "raman_active": true, "kinetic_energy": "O 93%", "motion": "bends BO₃ groups"}, {"frequency_cm-1": 626, "symmetry": "A′ (⊥ b)", "relative_intensity": 1, "raman_active": true, "kinetic_energy": "O 90%", "motion": "bends BO₃ groups"}, {"frequency_cm-1": 737, "symmetry": "A′ (⊥ b)", "relative_intensity": 5, "raman_active": true, "kinetic_energy": "B 79%, O 21%", "motion": "bends BO₃ groups"}, {"frequency_cm-1": 750, "symmetry": "A″ (∥ b)", "relative_intensity": 1, "raman_active": true, "kinetic_energy": "B 81%, O 19%", "motion": "bends BO₃ groups"}, {"frequency_cm-1": 752, "symmetry": "A′ (⊥ b)", "relative_intensity": 9, "raman_active": true, "kinetic_energy": "B 79%, O 20%", "motion": "bends BO₃ groups"}, {"frequency_cm-1": 932, "symmetry": "A″ (∥ b)", "relative_intensity": 0, "raman_active": true, "kinetic_energy": "O 99%", "motion": "stretches B–O symmetrically"}, {"frequency_cm-1": 933, "symmetry": "A′ (⊥ b)", "relative_intensity": 0, "raman_active": true, "kinetic_energy": "O 99%", "motion": "stretches B–O symmetrically"}, {"frequency_cm-1": 943, "symmetry": "A′ (⊥ b)", "relative_intensity": 0, "raman_active": true, "kinetic_energy": "O 100%", "motion": "stretches B–O symmetrically"}, {"frequency_cm-1": 1224, "symmetry": "A′ (⊥ b)", "relative_intensity": 83, "raman_active": true, "kinetic_energy": "B 75%, O 25%", "motion": "stretches B–O antisymmetrically"}, {"frequency_cm-1": 1250, "symmetry": "A″ (∥ b)", "relative_intensity": 100, "raman_active": true, "kinetic_energy": "B 75%, O 25%", "motion": "stretches B–O antisymmetrically"}, {"frequency_cm-1": 1259, "symmetry": "A′ (⊥ b)", "relative_intensity": 49, "raman_active": true, "kinetic_energy": "B 73%, O 27%", "motion": "stretches B–O antisymmetrically"}, {"frequency_cm-1": 1280, "symmetry": "A″ (∥ b)", "relative_intensity": 3, "raman_active": true, "kinetic_energy": "B 74%, O 26%", "motion": "stretches B–O antisymmetrically"}, {"frequency_cm-1": 1300, "symmetry": "A′ (⊥ b)", "relative_intensity": 2, "raman_active": true, "kinetic_energy": "B 72%, O 27%", "motion": "stretches B–O antisymmetrically"}, {"frequency_cm-1": 1344, "symmetry": "A″ (∥ b)", "relative_intensity": 2, "raman_active": true, "kinetic_energy": "B 71%, O 29%", "motion": "stretches B–O antisymmetrically"}]}, "structure": {"cell": {"a": 8.139, "b": 16.001, "c": 3.617, "beta": 101.4}, "sites": [["Ca", "4b", 0, 0.1139, 0], ["Ca", "4b", 0.1275, 0.3184, 0.336], ["Pr", "2a", 0.3548, 0, 0.6662], ["B", "2a", 0.7399, 0, 0.3753], ["B", "4b", 0.3122, 0.1953, 0.7572], ["O", "2a", 0.1744, 0, 0.0841], ["O", "2a", 0.5671, 0, 0.277], ["O", "4b", 0.1587, 0.8308, 0.5583], ["O", "4b", 0.325, 0.4251, 0.4242], ["O", "4b", 0.3237, 0.27, 0.9473], ["O", "4b", 0.4537, 0.1467, 0.7606]], "relaxed_in": "r²SCAN", "starting_structure": "a measured one from the Crystallography Open Database"}, "ground_state": {"method": "r²SCAN", "program": "our DFT code", "energy_above_hull_meV_per_atom": 0, "magnetic_order_without_4f_moments": "none"}, "notes_on_the_results": {"notes": ["The second strongest line, at 1224 cm⁻¹, is 83% as strong as the strongest, so a small error could make them change places.", "The Born charges, as means over directions and each element's atoms, are 2.41 for Ca, 3.83 for Pr, 1.98 for B and −1.94 for O. A line's dipole needn't follow from the mean Born charges, since their principal values run from 0.38 to 3.10 for B and from −3.01 to −1.32 for O.", "The lowest vibration at Γ, at 22i cm⁻¹, is too near zero to tell whether the crystal would distort."]}, "run_times": {"this_property": ["Our DFT code, r²SCAN DFPT Γ-point phonons, permittivity and Born charges with their ground state (18 atoms, 48 k-points): 6.5 min on 16 vCPUs (AMD EPYC)."]}}